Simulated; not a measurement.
{"formula": "Ti2Rh3Sn", "space_group": "P-3m1", "property": "orbital make-up of the electronic states", "method": {"name": "r²SCAN, with Löwdin's projections of the states", "program": "our DFT code", "known_error": "In our tests on 61 crystals, our DFT code and VASP agreed within 0.05 eV on a centre and 1 point on a share nine times in ten, but another choice of orbitals often changes a share by 10 to 60% of itself, and typically moves a centre by 0.1 eV, or by 0.3 for an early metal's d and 0.7 for a metal's p."}, "notes": ["Our DFT code projects the states on free atoms' orbitals, made orthogonal by Löwdin's method, and our own script averages over energy, so counts and shares are approximate.", "A shell's centre is the mean energy of the middle 80% of its filled states, over all its element's atoms, and its marks are the means around their 10% and 90% points. Its count includes its share of the bonds, so a formally empty shell has one too.", "Energies are from the Fermi level, and states are counted down to −12 eV, or −17 for Ti 3d, Sn 5s and Sn 5p. A shell may have gaps between its marks, so its centre is a mean and needn't be a level. Weight in a distant band can pull a mark far out, and the centre too.", "Densities of states are of both spins, and are converged to about 5%, except beside narrow peaks and in dips. Those at the Fermi level are averaged over about 0.1 eV, so beside a steep edge they take in its tail.", "The rest of the states lies in shells that aren't named, such as most elements' outer s, or in no orbital, as between the atoms. Most metals' empty p shells aren't projected on, so their neighbours' counts and shares take in part of that weight.", "These states are calculated without spin–orbit coupling, which would split Sn 5p."], "values": {"filled_shells": {"Ti 3d": {"electrons_per_atom": 2.7, "centre_eV": -2.9, "lower_mark_eV": -5.1, "upper_mark_eV": -0.5}, "Rh 4d": {"electrons_per_atom": 8.4, "centre_eV": -3.3, "lower_mark_eV": -5.0, "upper_mark_eV": -1.5}, "Sn 5s": {"electrons_per_atom": 1.3, "centre_eV": -8.79, "lower_mark_eV": -9.8, "upper_mark_eV": -3.6}, "Sn 5p": {"electrons_per_atom": 3.0, "centre_eV": -4.07, "lower_mark_eV": -6.0, "upper_mark_eV": -0.9}}, "states_at_the_fermi_level_per_eV_per_atom": 0.73, "mean_states_per_eV_per_atom_in_ranges_from_the_fermi_level": {"−1.5 to 0 eV": 0.46, "−0.3 to 0 eV": 0.66, "0 to 0.3 eV": 0.95, "0 to 1.5 eV": 1.25}, "shares_at_the_fermi_level_percent": {"Rh 4d": 42, "Ti 3d": 42, "Sn 5p": 7, "Sn 5s": 1, "the rest": 9}, "states_at_the_fermi_level_per_eV_per_atom_of_its_element": {"Ti 3d": 0.91, "Rh 4d": 0.61, "Sn 5s": 0.032, "Sn 5p": 0.31}}, "structure": {"cell": {"a": 4.384, "c": 11.21}, "sites": [["Ti", "1a", 0, 0, 0], ["Ti", "1b", 0, 0, 0.5], ["Ti", "2d", "1/3", "2/3", 0.1703], ["Rh", "2c", 0, 0, 0.2182], ["Rh", "2d", "1/3", "2/3", 0.4301], ["Rh", "2d", "1/3", "2/3", 0.9294], ["Sn", "2d", "1/3", "2/3", 0.6718]], "relaxed_in": "r²SCAN", "starting_structure": "a calculated one from the Alexandria database"}, "ground_state": {"method": "r²SCAN", "program": "our DFT code", "energy_above_hull_meV_per_atom": 50, "magnetic_order": "none"}, "notes_on_the_results": {"notes": ["Within 1.5 eV of the Fermi level the density of states, per eV and atom and averaged over about 0.1 eV, is highest (1.95) at +1.15 eV. Within 1.5 eV of the Fermi level it is lowest (0.12) at −0.95 eV."]}, "run_times": {"this_property": ["Our DFT code, r²SCAN single point with density of states (12 atoms, 324 k-points, 1,734-point k-mesh for the density of states): 30 s on 16 vCPUs (AMD EPYC)."]}}